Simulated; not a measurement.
{"formula": "AgCuAl2S4", "space_group": "I-42m", "property": "point defect", "of": {"defect": "Al on Cu's site"}, "method": {"name": "HSE06 supercell at one k-point, with the atoms held where r²SCAN left them after a search in PBEsol, and corrected for its size", "program": "VASP 6.6.1, with our DFT code for the band gap and the permittivities, and pydefect 0.10.1 for the correction"}, "notes": ["Charges from +2 to 0 were calculated, in a supercell of 48 atoms whose images lie 10.1 Å apart. There, at one mean-value k-point, away from Γ, VASP relaxed nine defect structures with PBEsol, and then, with r²SCAN, the best at each charge that the defect held. A relaxation stops, often at its first step in the second functional, once it is predicted to gain under 4 meV more in the first or 8 meV in the second, and that gain is counted. One that runs out of steps may have up to 50 meV left. The size correction (after Kumagai and Oba) uses a static permittivity of 7.4 to 7.9 by axis.", "Only the nearest neighbours are listed, so longer bonds may be left out.", "The remaining notes are on the crystal's structure and ground state.", "r²SCAN puts Cu's and Ag's filled d levels too high, so such a compound's gap is typically 0.6 to 1.1 eV too narrow, and can close."], "caution": "Some of these results are doubtful; see the notes after them.", "values": {"host_band_gap_eV": 2.58, "stable_charges": [2, 0], "further_charges_may_be_stable": true, "transition_levels": [{"charges": "+2/0", "above_valence_band_eV": 1.78, "below_conduction_band_eV": 0.79}]}, "structure": {"cell": {"a": 5.307, "c": 11.192}, "sites": [["Ag", "2a", 0, 0, 0], ["Cu", "2b", 0, 0, 0.5], ["Al", "4d", 0, 0.5, 0.25], ["S", "8i", 0.2329, 0.2329, 0.3651]], "relaxed_in": "r²SCAN", "starting_structure": "a calculated one from the Alexandria database"}, "ground_state": {"method": "r²SCAN", "program": "our DFT code", "energy_above_hull_meV_per_atom": 39, "magnetic_order": "none"}, "notes_on_the_results": {"notes": ["VASP then ran HSE06 on three of the defect's structures and on the perfect cell, with the atoms held. Those are the states that were stable in r²SCAN or might become so, and the hybrid hasn't tested any other charge. The valence-band top is the perfect cell's highest level, moved by r²SCAN's step from its k-point to the true top, and the gap of 2.6 eV is HSE06's by our DFT code.", "As the Fermi level rises through the gap, the defect's charge goes from +2 to 0. (+2/0) lies 1.78 eV above the valence-band top and 0.79 eV below the conduction-band bottom. It takes more than one electron at once (negative U), and there the charge +1 lies 0.30 eV higher. No negative state was found to be stable in the gap.", "Counting from the valence-band top, the study from r²SCAN's energies, in the same gap, has (+2/0) at 1.77 eV.", "At a charge of +2, it has 4 S at 2.27 Å, where Cu had 4 S at 2.31 Å. At a charge of 0, it has 4 S at 2.30 to 2.56 Å and 1 Ag at 2.47 Å, where Cu had 4 S at 2.31 Å, and lies 0.5 Å off the site, and one Ag atom has moved 1.2 Å towards the defect's site.", "No run was made at a negative charge, since the search stops where PBEsol shows no level of the defect's own for more electrons, so such a state isn't ruled out.", "HSE06 often makes so wide a gap too narrow, by a few tenths of an eV or, in the widest, by over 2 eV, so levels may lie further from one edge or both than is given, and one just inside the true gap may be missed."], "on_the_method": {"known_error": "This sort of defect wasn't checked systematically, but donors' levels deeper than 0.1 eV were 0.3 eV from measured ones on average, and anion vacancies' 0.5 eV."}}, "run_times": {"this_property": ["Our DFT code, r²SCAN single point (8 atoms, 75 k-points): 5 s on 4 vCPUs (Intel Xeon 6975P-C).", "Our DFT code, HSE06 single point with band energies (8 atoms, 75 k-points, bands at 2 k-points): 33 s on 16 vCPUs (AMD EPYC).", "Our DFT code, r²SCAN single point with band energies (8 atoms, 147 k-points, bands at 4 k-points): 4 s on 4 vCPUs (Intel Xeon 6975P-C).", "Our DFT code, r²SCAN DFPT Γ-point phonons, permittivity and Born charges with their ground state (8 atoms, 5×5×5 k-mesh, further k-points of its own for the field's response): 32 s on 16 vCPUs (AMD EPYC).", "pydefect, finite-size charge corrections, 15 runs: 2 to 5 s each on 4 vCPUs, summing to 40 s.", "Its runs, timed or not, include those on the perfect crystal, and the semilocal search for the defect's structures."]}}